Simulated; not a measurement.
{"formula": "KBe2NpBr8", "space_group": "R-3", "property": "relaxed structure and formation energy", "method": {"name": "r²SCAN+rVV10", "program": "dft", "known_error": "On compounds of Pa to Cm in our tests, with or without rVV10, it missed over 50 measured formation enthalpies by 0.07 to 0.08 eV per atom and 147 volumes by 2.2% on average."}, "notes": ["A learned potential took the relaxation's first steps, and DFT finished it. No distortion of lower symmetry was looked for, except any that an order of spins or orbitals brings, so the crystal may be unstable against one.", "The values with spin–orbit coupling rest on a further run, with no atom moved and the spins started along c. All the others leave it out. With Pa to Cm we haven't tested the coupling's effect on the formation energy against measurement, and it can differ much between functionals and between programs.", "The hull is built from a list of measured and predicted phases of these elements, in the same method. Most of those were relaxed by a learned potential and then loosely by DFT, which in a few left the potential's cell as it was.", "In our tests the cohesive energies of Th to Cm missed by up to 1 eV per atom.", "A label such as Br1 counts that element's sites, in the structure's order.", "The formation energy is relative to bcc K, hcp Be, α-Np and solid Br₂.", "Our list of phases has no other structure of this formula, so none was compared.", "A partly filled 5f shell has several states in r²SCAN, and a calculation can end in one that is up to 0.1 eV per atom above the lowest, with another gap and another ranking of the magnetic orders.", "The moments on neptunium are the spins alone, without the orbital moment, which opposes the spin and is usually as large or larger. The real moments on neptunium, and their order, may be quite different, or they may vanish.", "Neptunium has no stable isotope, so this crystal is radioactive.", "r²SCAN+rVV10 can choose the wrong magnetic order, or give one to a crystal that really has none."], "caution": "Some of these results are doubtful; see the notes after them.", "values": {"formation_energy_eV_per_atom": -1.5, "energy_above_hull_meV_per_atom": 63, "cohesive_energy_eV_per_atom": 3.62, "band_gap_eV": 1.93, "gap_is_direct": true, "least_direct_gap_eV": 1.93, "density_g_per_cm3": 4.41, "volume_Å3_per_atom": 29.31, "magnetic_order": "ferromagnetic", "kind_of_order_is_decided_in_this_method": false, "net_moment_μB_per_formula_unit": 4.0, "formation_energy_with_spin_orbit_eV_per_atom": -1.477, "band_gap_with_spin_orbit_eV": 1.88, "dimensions_of_bonding": 3, "is_polar": false, "nearest_neighbours_Å": {"Be–Br": 2.09, "Np–Br": 2.9, "K–Br": 3.7}, "neighbours": {"K": "12 Br (6 at 3.70 and 6 at 3.77 Å) [KBr₁₂ cuboctahedron]", "Be": "4 Br (1 at 2.09 and 3 at 2.23 Å) [BeBr₄ tetrahedron]", "Np": "6 Br at 2.90 Å [NpBr₆ octahedron]", "Br1": "1 Be at 2.09 Å and 3 K at 3.77 Å", "Br2": "1 Be at 2.23 Å, 1 Np at 2.90 Å and 1 K at 3.70 Å"}, "lowest_mixture_of_other_formulas": [{"formula": "BeBr2", "space_group": "Ibam", "share_of_atoms": 0.375, "formation_energy_eV_per_atom": -1.137, "structure_is_from": "the Materials Project"}, {"formula": "NpBr3", "space_group": "P6_3/m", "share_of_atoms": 0.333, "formation_energy_eV_per_atom": -1.952, "structure_is_from": "the Materials Project"}, {"formula": "K2BeBr4", "space_group": "P2_1/m", "share_of_atoms": 0.292, "formation_energy_eV_per_atom": -1.668, "structure_is_by_analogy": true}], "energy_above_that_mixture_meV_per_atom": 63}, "structure": {"cell": {"a": 6.525, "c": 28.621}, "sites": [["K", "3a", 0, 0, 0], ["Be", "6c", 0, 0, 0.2555], ["Np", "3b", 0, 0, 0.5], ["Br", "6c", 0, 0, 0.3284], ["Br", "18f", 0.0196, 0.328, 0.7724]], "relaxed_in": "r²SCAN+rVV10", "before_relaxation": {"source": "a calculated one from the Alexandria database", "space_group": "R-3", "cell": {"a": 6.635, "c": 30.883}, "sites": [["K", "3a", 0, 0, 0], ["Be", "6c", 0, 0, 0.2496], ["Np", "3b", 0, 0, 0.5], ["Br", "6c", 0, 0, 0.3178], ["Br", "18f", 0.0071, 0.3196, 0.7757]]}}, "notes_on_the_results": {"notes": ["The lowest orders that were compared lie within 1 meV per magnetic atom of each other, so in this method the crystal would order only below about 10 K, if at all, unless other pairs of spins couple more strongly.", "Through its 4 Br, Be shares corners with 3 Np. Through its 6 Br, Np shares corners with 6 Be. That count leaves out K.", "The magnetic order is undecided, since the lowest states are too close to rank with confidence.", "The band gap is direct, at a point near k = (0.47, −0.06, 1.21). Both edges of the gap belong to the majority spin. The valence bands are as high at Γ, to within 0.01 eV. The conduction bands are as low at the zone-boundary point k = (0, 0.5, 1), to within 0.01 eV. r²SCAN puts the filled 5f levels of neptunium too high and the empty ones too low, so the real gap may be much wider than r²SCAN's, as it was by 1.5 to 2 eV in our tests of three dioxides. Here k is in the reciprocal axes of the conventional cell."]}, "run_times": {"relaxation_and_ground_state": ["The learned potential PET-OMat, first guess at the structure, which DFT may not use (12 atoms): 13 s on 4 vCPUs (AMD EPYC).", "r²SCAN+rVV10 single point, 2 runs (12 atoms, 32 k-points, spin-polarised): 43 s (light settings) and 2.4 min on 4 vCPUs (Intel Xeon).", "r²SCAN+rVV10 single point, 8 runs (spin-polarised, light settings): from 18 s (12 atoms, 81 k-points) to 55 s (24 atoms, 16 k-points) on 16 vCPUs (Intel Xeon), summing to 5.1 min.", "r²SCAN+rVV10 relaxation, 5 runs (spin-polarised): from 74 s (12 atoms, 32 k-points, 2 steps) to 5.4 min (12 atoms, 108 k-points, 2 steps) on 16 vCPUs (Intel Xeon), summing to 16 min.", "r²SCAN+rVV10 single point with band energies, 3 runs (12 atoms, spin-polarised): from 33 s (25 k-points, bands at 12 k-points) to 92 s (200 k-points, bands at 45 k-points) on 16 vCPUs (Intel Xeon), summing to 3.2 min.", "r²SCAN+rVV10+SOC single point with band energies (12 atoms, 25 k-points, bands at 12 k-points): 99 s on 16 vCPUs (Intel Xeon).", "Together these used 7.2 vCPU-hours."]}}